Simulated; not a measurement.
{"formula": "CoSbS", "space_group": "Pbca", "property": "band gap's change with temperature", "method": {"name": "the non-adiabatic theory of Allen, Heine and Cardona, with r²SCAN's electrons and harmonic phonons from displaced atoms in a supercell, and a learned potential's thermal expansion", "program": "VASP 6.6.1, with our DFT code for the Born charges, the electronic permittivity and the expansion's effect on the gap; UPET 0.3.1 for the learned potentials; phonopy 4.13.0 to test the phonons; and our own scripts for the force constants, the longest polar waves, Fröhlich's estimate and the expansion", "known_error": "In our tests on tetrahedral group IV, III–V and II–VI semiconductors, 12 slopes near 300 K were typically 12% off measurement, mostly too gentle, and 15 zero-point shifts 40% off (most against the values in Miglio et al., arXiv:2011.12765), mostly too large in size, but other crystals may err far more: in LiH the method missed nearly all of the gap's measured fall from 0 to 300 K."}, "notes": ["Each shift, and each change of the cell, is from the static crystal, whose atoms are at rest. A band edge's shift is positive upward in energy. The edges' wave vectors are the ground state's, and a real or warm crystal may order its valleys otherwise. Excitons, spin–orbit coupling and the phonons' anharmonicity are left out.", "The thermal expansion is by the quasi-harmonic approximation to first order, in the learned potential PET-OMAD, on a structure that the potential relaxed and DFT didn't. Its strains are put on the cell that is given, and DFT gives their effect on the gap.", "Such potentials' expansions are typically 10 to 20% off measurement, and sometimes far more, and they often err on which axis expands more.", "The phonons were calculated in one supercell, of 96 atoms and with one wave vector for its electrons, and interpolated to a mesh of 14×16×6, with a correction for longer polar waves.", "With Sb, spin–orbit coupling can change an edge and its shift.", "Fröhlich's binding, αħω, is what the field of the polar phonons alone would give a carrier at its band edge, and is only for comparison. Its mass is the square of the mean of √m over directions and over the edge's bands, a polar phonon's energy from the edge.", "A band edge's k is in the reciprocal vectors of the cell that is given.", "The gap at 300 K is the ground state's gap without spin–orbit coupling plus the shift, so it has that gap's error."], "caution": "The crystal's structure or ground state is in some doubt; see the notes after the results.", "values": {"slope_at_300_K_meV_per_K": -0.23, "zero_point_shift_meV": -42, "shift_at_300_K_meV": -87, "change_from_0_to_300_K_meV": -45, "band_gap_at_300_K_in_r²SCAN_eV": 0.41, "by_vibrations_at_a_fixed_lattice": {"slope_at_300_K_meV_per_K": -0.25, "zero_point_shift_meV": -46, "shift_at_300_K_meV": -95}, "by_thermal_expansion": {"slope_at_300_K_meV_per_K": 0.02, "zero_point_shift_meV": 4, "shift_at_300_K_meV": 8}, "valence_edge_at_a_fixed_lattice": {"at": "a point near k = (0, 0.24, 0.33)", "slope_at_300_K_meV_per_K": 0.15, "zero_point_shift_meV": 28, "shift_at_300_K_meV": 56}, "conduction_edge_at_a_fixed_lattice": {"at": "a point near k = (0.29, 0, 0)", "slope_at_300_K_meV_per_K": -0.11, "zero_point_shift_meV": -17, "shift_at_300_K_meV": -39}, "frohlich_coupling": {"hole": 0.13, "electron": 0.14}, "frohlich_binding_meV": {"hole": 4, "electron": 4}, "frohlich_mass_m_e": {"hole": 0.51, "electron": 0.59}, "mean_electronic_permittivity": 21.9, "mean_static_permittivity": 26.9, "mean_polar_phonon_meV": 31, "mean_phonon_meV": 28, "rms_displacement_along_one_axis_pm": {"S": {"0 K": 4.5, "300 K": 6.7}, "Co": {"0 K": 3.7, "300 K": 6.2}, "Sb": {"0 K": 3.2, "300 K": 6.3}}, "volume_change_in_a_learned_potential_percent": {"0 K": 0.62, "300 K": 1.27}, "axes_change_at_300_K_in_a_learned_potential_percent": {"a": 0.42, "b": 0.4, "c": 0.44}}, "measured": ["Measured: band gap 0.69 eV (thermal gap from high-temperature resistivity, Arrhenius fit of resistivity).", "Measured: band gap 0.69 eV (undoped, from high-temperature resistivity, Arrhenius fit of resistivity)."], "structure": {"cell": {"a": 5.845, "b": 5.924, "c": 11.669}, "sites": [["Co", "8c", 0.0152, 0.1801, 0.1401], ["Sb", "8c", 0.1297, 0.1916, 0.9305], ["S", "8c", 0.1254, 0.5563, 0.1859]], "relaxed_in": "r²SCAN", "starting_structure": "a calculated one from the Materials Project"}, "ground_state": {"method": "r²SCAN", "program": "our DFT code", "energy_above_hull_meV_per_atom": 50, "band_gap_eV": 0.5, "band_gap_with_spin_orbit_eV": 0.51, "magnetic_order": "none"}, "notes_on_the_results": {"notes": ["A second learned potential, PET-MAD, gives its own expansion, likewise of a structure that it relaxed, which moves the gap by +3 meV at 0 K and +5 meV at 300 K, with a slope of +0.013 meV/K.", "Halving that mesh moves the shifts at 0 and 300 K by 3 and 1 meV, and the slope by 0.01 meV/K.", "In VASP's runs for the vibrations, the gap between the wave vectors of the ground state's edges is 0.47 eV before any shift.", "The remaining notes are on the crystal's structure and ground state.", "The crystal lies 50 meV per atom above another structure of this formula, a measured one (COD 9004094) in space group Pbca too but with its atoms arranged differently.", "In r²SCAN, a gap as narrow as this crystal's is often half the real one, or less."]}, "run_times": {"this_property": ["Our DFT code, r²SCAN DFPT permittivity and Born charges with their ground state (24 atoms, 100 k-points, further k-points of its own for the field's response): 2.0 min on 16 vCPUs (AMD EPYC).", "The learned potential PET-OMAD, relaxation, and quasi-harmonic phonons in supercells (24-atom unit cell): 7.5 min on 4 vCPUs (AMD EPYC).", "Our DFT code, r²SCAN single point, 7 runs (24 atoms, 100 k-points): 9 to 14 s each on 16 vCPUs (AMD EPYC), summing to 78 s.", "Our DFT code, r²SCAN single point with band energies, 8 runs (24 atoms, 64 k-points): from 10 s to 15 s (both of those: bands at 31 k-points) on 16 vCPUs (AMD EPYC), summing to 1.8 min.", "Our DFT code, r²SCAN single point with band energies, 7 runs (24 atoms, 64 k-points): from 16 s (bands at 1 k-point) to 22 s (bands at 7 k-points) on 4 vCPUs (AMD EPYC), summing to 2.1 min.", "The learned potential PET-MAD, relaxation, and quasi-harmonic phonons in supercells (24-atom unit cell): 8.8 min on 4 vCPUs (AMD EPYC)."]}}